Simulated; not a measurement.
{"formula": "Ca5NpN5", "space_group": "C2/m", "property": "magnetic ordering temperature, exchange couplings and magnons", "method": {"name": "r²SCAN linear response, with a classical Monte Carlo", "program": "The DFT code and UppASD 6.0.2", "known_error": "Our tests had too few crystals with such spins to give its error."}, "notes": ["These values belong to the calculated collinear order, which may well not be the real one, and another order would have others.", "The spins are turned slightly, with all the electrons free to relax, and the energy is mapped on E = −Σ J e·e over pairs of unit vectors, so a positive J favours parallel spins.", "The response is on a k-mesh of 60 points, with 232 empty bands and a smearing of 0.05 eV.", "The Curie–Weiss temperature is much rougher than an ordering temperature, and can have the wrong sign where couplings compete.", "With the same couplings, quantum spins S would have mean-field and Curie–Weiss temperatures (S + 1)/S times as large as these classical ones.", "The remaining notes are on the crystal's structure and ground state.", "A partly filled 5f shell has several states in r²SCAN, and a calculation can end in one that is up to 0.1 eV per atom above the lowest, with another gap and another ranking of the magnetic orders.", "The ground state's moments on neptunium are the spins alone, without the orbital moments that spin–orbit coupling brings. The real moments on neptunium, and their order, may be quite different, or they may vanish.", "r²SCAN puts the filled 5f levels of neptunium too high and the empty ones too low, so the real gap may be much wider than r²SCAN's.", "With spin–orbit coupling a gap in r²SCAN is usually too narrow, so it needn't be nearer the real one than the gap without.", "r²SCAN can choose the wrong magnetic order, or give one to a crystal that really has none."], "caution": "Some of these results are doubtful; see the notes after them.", "structure": {"cell": {"a": 11.051, "b": 4.901, "c": 6.895, "beta": 108.8}, "sites": [["Ca", "2a", 0, 0, 0], ["Ca", "4i", 0.319, 0, 0.1767], ["Ca", "4i", 0.3298, 0, 0.6542], ["Np", "2c", 0, 0, 0.5], ["N", "2d", 0, 0.5, 0.5], ["N", "4i", 0.1411, 0, 0.3495], ["N", "4i", 0.1505, 0, 0.8005]], "relaxed_in": "r²SCAN", "starting_structure": "a calculated one from the Alexandria database"}, "values": {"neel_temperature_K": null}, "ground_state": {"method": "r²SCAN", "program": "dft", "energy_above_hull_meV_per_atom": 11, "magnetic_order": "antiferromagnetic"}, "notes_on_the_results": {"notes": ["Because of the f moments of Np, none of the figures below is given as a value.", "In this calculation it is an insulator. Its spins are Np 1.14 μB, with what they induce around them. Spin–orbit coupling is left out, and the functional describes the f moments of Np badly, so what follows may be far from the truth.", "The chief couplings in meV, each with the first atom's number of such neighbours and how their spins lie: Np–Np −6.37 (2 at 4.90 Å, opposed), +0.21 (4 at 6.04 Å, half opposed), −0.23 (2 at 7.71 Å, opposed), −0.13 (2 at 7.71 Å, parallel), −0.12 (4 at 8.46 Å, parallel). They are chosen by strength, number and nearness, and the strongest left out is Np–Np +0.51 (2 at 10.98 Å, parallel).", "All of one atom's couplings add up to: Np +13.3 meV. In such a sum each counts as positive where it favours this order. The model fades them out between 7 and 14 Å, and each sum is of the faded ones, though the chief couplings are given whole. Pairs that the crystal's symmetry relates have different couplings in this order, which no Heisenberg model on a rigid lattice would give. The couplings are therefore averaged, and then add up to: Np +12.9 meV. In the model, parallel spins lie 13 meV per spin above this order, with the structure held.", "Cooled in UppASD, the model ends in a spiral or canted state, 0.83 meV per spin below this order. That gain is 11.4% of the cooled state's energy. In that state the Np–Np pairs at 8.46 Å that are parallel in this order have a mean cosine of −1.00, and the Np–Np pairs at 11.05 Å that are opposed in this order have a mean cosine of +1.00. That is for the averaged couplings. With those that were calculated, a small turn lowers this order's energy.", "In a classical Monte Carlo (UppASD) the cooled state orders at 24 K, against 56 K in mean field. That state isn't the collinear order that was calculated. Couplings from small turns may not hold so far from the calculated order, so they suggest only that turning some spins would lower it. The Curie–Weiss temperature is −48 K for these classical spins.", "In our tests this response put near neighbours' couplings up to about 4 meV too far in favour of the order that it started from. With couplings as weak as these, that can decide whether the order is stable, and raise its temperature and its magnons' energies and speeds."]}, "run_times": {"this_property": ["r²SCAN single point (22 atoms, 48 k-points, spin-polarised, light settings): 35 s on 16 vCPUs (Intel Xeon).", "r²SCAN single point with exchange couplings (22 atoms, 60 k-points, spin-polarised): 16 min on 16 vCPUs (Intel Xeon).", "UppASD, classical Heisenberg Monte Carlo temperature scan with the model's ground state (2 spins and 60 couplings per cell, supercells of some thousands of spins): 56 s on 16 vCPUs (AMD EPYC).", "Together these used 4.7 vCPU-hours."]}}